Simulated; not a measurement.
{"formula": "Nd2Fe17N3", "space_group": "R-3m", "property": "plasma frequency and Fermi velocity", "method": {"name": "r²SCAN", "program": "Our DFT code and BoltzTraP2 26.3.1", "known_error": "In our tests on 28 metals, its plasma frequencies missed the measured ones by 13% in the median and were mostly too high, most of all in the magnets Fe and FeSn, at 1.7 and 2.6 times the measured."}, "notes": ["BoltzTraP2 interpolated the bands from 663 irreducible k-points. The sums over the Fermi surface are at 300 K, without spin–orbit coupling. The plasma frequency is Drude's, unscreened. All electrons are taken to have one mean free path λ, which isn't calculated. Correlations that make electrons heavier are left out.", "These are the figures of the magnetic order that is given, and can change much with that order.", "The remaining notes are on the crystal's structure and ground state.", "Nd is calculated as trivalent, with its 4f electrons held in the core, so their moment and levels are left out. Its PAW file is pslibrary's, regenerated with an added f projector that was set by agreement with VASP.", "r²SCAN can give a metal moments that are too large, or that the real one lacks, and can choose the wrong order.", "r²SCAN puts the magnetic metals Cr, Fe and Co too low in energy beside many of their compounds, so this crystal's energy above the hull may be too high."], "values": {"plasma_frequency_eV": 1.9, "rms_fermi_velocity_1e5_m_per_s": 2.2, "resistivity_times_mean_free_path_1e-16_ohm_m2": 33.8, "lowest_plasma_frequency_eV": 1.75, "highest_plasma_frequency_eV": 2.16, "resistivity_times_mean_free_path_along_best_axis_1e-16_ohm_m2": 27.9, "resistivity_times_mean_free_path_along_worst_axis_1e-16_ohm_m2": 37.8, "spin_polarisation_of_current_percent": 33}, "structure": {"cell": {"a": 8.801, "c": 12.59}, "sites": [["Nd", "6c", 0, 0, 0.3427], ["Fe", "6c", 0, 0, 0.0948], ["Fe", "9d", 0.5, 0, 0.5], ["Fe", "18f", 0.283, 0, 0], ["Fe", "18h", 0.1611, 0.8389, 0.1797], ["N", "9e", 0.5, 0, 0]], "relaxed_in": "r²SCAN", "starting_structure": "a calculated one from the Materials Project"}, "ground_state": {"method": "r²SCAN", "program": "our DFT code", "energy_above_hull_meV_per_atom": 92, "magnetic_order_without_4f_moments": "ferromagnetic"}, "notes_on_the_results": {"notes": ["The plasma frequency is 1.75 eV in the ab plane and 2.16 along c, with a root mean square of 1.90.", "The resistivity times λ is 37.8 × 10⁻¹⁶ Ω m² in the ab plane and 27.9 along c, with a harmonic mean of 33.8.", "The mean plasma frequency is 1.55 eV for the majority spin and 1.10 eV for the minority spin, which add in squares. In these sums the two spins have 0.18 and 0.18 states per eV and atom, with root-mean-square velocities of 2.53 and 1.80 × 10⁵ m/s. With one relaxation time, the current's spin polarisation is 33%, in favour of the majority spin."]}, "run_times": {"this_property": ["Our DFT code, r²SCAN single point with band energies, 14 runs (22 atoms, 400 k-points, spin-polarised): from 41 s (bands at 44 k-points) to 1.7 min (bands at 160 k-points) on 16 vCPUs (AMD EPYC), summing to 18 min.", "BoltzTraP2, band interpolation and Boltzmann transport, 4 runs (22 atoms, 18 bands): from 8 s (44 irreducible k-points) to 10 s (663 irreducible k-points) on 4 vCPUs (AMD EPYC), summing to 34 s.", "Together these used 4.8 vCPU-hours."]}}